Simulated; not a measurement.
{"step": "CH4* → CH3* + H*", "face": "Ir(100)", "about": "Part of a network of reactions for the thermal atomic layer deposition of Ir on itself. The slab was cut from the crystal at rev-vdW-DF2's lattice (a = 3.859 Å), and is 7.7 Å thick, with its lowest 60% of atoms held. In rev-vdW-DF2 its surface energy is 22% above that of the lowest face that was tried, (111). In rev-vdW-DF2's tests of this slab with Cl, CO and an adatom, a finer k-mesh than the energies' moved an energy of adsorption by up to 0.009 eV (0.5%), a wider cell (where the site was the same) by 0.02 eV (0.9%), and more held layers by 0.06 eV (3.3%), where the percentages are of those energies' mean size. This face is as it was cut. A real clean Ir(100) takes on a denser, nearly hexagonal top layer, which many adsorbates undo, and which wasn't calculated.", "method": "Plane-wave PAW DFT in our DFT code. rev-vdW-DF2 made the structures and vibrations, from starts that learned potentials proposed, and r²SCAN+rVV10, optB88-vdW and RPBE are single points on those structures. optB88-vdW is close kin to rev-vdW-DF2, so their agreement shows little, and RPBE has no dispersion, so it binds large fragments too weakly. A star marks what is adsorbed. Each fragment is alone in its cell on a clean face, where a film that grows is crowded and rough. Energies are electronic, with no zero-point energy unless they say so. The slab is Ir80, with its lowest 48 atoms held, in a cell of 1.19 nm² by 25 Å, with a dipole correction. Its k-mesh is 2×2 shifted for structures and 3×3 shifted for energies, which are extrapolated from a Gaussian smearing of 0.2 eV. Each energy had a search for lower electronic states. rev-vdW-DF2's also tested for a magnet, and the other methods have spin only where it found one. Wavenumbers are with the slab held still, so by the reduced mass the stretch of a bond to one of its atoms is too low, by up to about half where that atom is much the lighter. Reactants and products are each at their lowest found, and apart, from runs that aren't among those timed here. Free molecules and solids were relaxed in rev-vdW-DF2 too, in cells and meshes of their own, and each method has one cutoff for them and the slab. Atoms count as bonded within 1.22 times the sum of their covalent radii plus 0.1 Å, and hollows of different stacking aren't told apart.", "search": "The learned potential PET-MAD began 18 scans and 40 guesses with the bonds half made, and refined the lowest, which it also tried at 24 other places. Another learned potential climbed from 32 copies of the lowest tops. DFT tried 1 of the lowest paths, and a lower one may exist. Moves between sites and conformers are taken to be faster than the step. One calculator jumped between all these structures, which is the likely cause of any warning on its trajectory's energy.", "known_errors": ["Against 15 barriers of small molecules on Ru, Rh, Ir and NiAl, derived from measurements (three are those of functionals that match molecular beams, one of them RPBE), the mean absolute error was 0.41 eV (46% of the mean size) in rev-vdW-DF2, 0.50 (55%) in r²SCAN+rVV10, 0.35 (39%) in optB88-vdW and 0.16 (18%) in RPBE. On average rev-vdW-DF2 put the 7 from the gas 0.56 eV (77%) too low, the 5 splittings on the surface 0.29 eV (31%) too low and the 3 recombinations 0.28 eV (22%) too high. In rev-vdW-DF2, 29 differences between them of over 0.2 eV (0.87 on average) were 58% off, and 86% had the right sign. So rev-vdW-DF2 missed our pass mark (0.2 eV and 25%, with differences under 50% off and 85% right in sign). RPBE met it. Trends between faces are barely tested. No measured case had a halogen, a precursor or a large ligand, or was on Mo or a silicide.", "A random 162 steps were searched again on PET-MAD alone, about three times as hard and from another seed. In rev-vdW-DF2 its top was over 0.1 eV lower (about 14% of a typical barrier) in 24, and that much higher in 11. Only 10 of the lower ones were converged saddles that lead to the products, and those were at most 0.5 eV lower.", "As a test of the program alone, VASP made r²SCAN+rVV10 single points on the same structures for 1099 steps of smaller fragments without spin. Its barriers differed from our DFT code's by a mean 0.004 eV (0.6% of their mean size), and by at most 0.03."], "outcome": "The top is a saddle that was converged on DFT's forces, with a negative curvature along its mode. DFT relaxations from its two sides gave the structures before and after it. Those could stop at 0.05 eV/Å, so either may be a shelf and no true minimum.", "top_above_the_reactants_eV": {"rev-vdW-DF2": 0.36, "r²SCAN+rVV10": 0.27, "optB88-vdW": 0.46, "RPBE": 0.64, "range": "0.37 eV, 86% of their mean size (0.19 eV without RPBE)"}, "top_above_the_free_molecule_eV": {"rev-vdW-DF2": 0.21, "r²SCAN+rVV10": 0.07, "optB88-vdW": 0.27, "RPBE": 0.75, "range": "0.68 eV, 209% of their mean size (0.20 eV without RPBE)", "signs": "agree"}, "reaction_energy_eV": {"rev-vdW-DF2": -0.41, "r²SCAN+rVV10": -0.62, "optB88-vdW": -0.26, "RPBE": 0.02, "range": "0.64 eV, 195% of their mean size (0.36 eV without RPBE)", "signs": "too near zero to tell"}, "rates": {"about": "By transition-state theory, at kT/h over the highest in free energy of the top and the two sides, with no tunnelling, diffusion or count of equivalent paths. Where two fragments meet, a constant is per site, and is to be multiplied by both coverages. The adsorbate's atoms vibrate harmonically on a rigid slab, with imaginary modes and those under 50 cm⁻¹ raised to that, which understates the entropy of what is loosely bound.", "°C": [200, 300, 400], "forward": {"rev-vdW-DF2_zero_point_change_to_the_top_eV": -0.1, "rev-vdW-DF2_prefactor_over_the_top_at_300_°C_per_s": "7.5e+10", "log10_rate_constant_per_s": {"rev-vdW-DF2": [8.2, 8.6, 9.0], "r²SCAN+rVV10": [9.1, 9.4, 9.6], "optB88-vdW": [7.1, 7.8, 8.2], "RPBE": [5.2, 6.1, 6.8], "range": [3.9, 3.3, 2.8], "range_without_RPBE": [2.0, 1.6, 1.4]}}, "backward": {"rev-vdW-DF2_zero_point_change_to_the_top_eV": 0.02, "rev-vdW-DF2_prefactor_over_the_top_at_300_°C_per_s": "1.1e+14", "log10_rate_constant_per_s": {"rev-vdW-DF2": [5.6, 7.1, 8.2], "r²SCAN+rVV10": [4.2, 6.0, 7.3], "optB88-vdW": [6.0, 7.5, 8.5], "RPBE": [7.0, 8.3, 9.3], "range": [2.8, 2.3, 2.0], "range_without_RPBE": [1.8, 1.5, 1.2]}}, "from_the_gas": {"about": "Of an ideal gas that is trapped at every collision, and then either leaves or takes this step, on 15 sites a nm².", "collisions_per_site_and_s_at_10_Pa": [20000.0, 18000.0, 17000.0], "log10_chance_per_collision": {"rev-vdW-DF2": [-3.0, -2.7, -2.4], "r²SCAN+rVV10": [-1.5, -1.4, -1.3], "optB88-vdW": [-3.7, -3.2, -2.8], "RPBE": [-8.7, -7.4, -6.4], "range": [7.2, 6.0, 5.1], "range_without_RPBE": [2.2, 1.8, 1.5]}}}, "in_rev-vdW-DF2": {"apart": {"CH4*": "no bond to the slab", "CH3*": "C to 2 Ir; H to 1 Ir", "H*": "H to 2 Ir"}, "along_the_path": {"before": {"eV_against_the_top_on_the_structures_mesh": -0.34, "parting_C1–H2_Å": 1.11, "bonded": "no bond to the slab"}, "top": {"eV_against_the_top_on_the_structures_mesh": 0.0, "parting_C1–H2_Å": 1.43, "bonded": "C to 1 Ir; H to 1 Ir"}, "after": {"eV_against_the_top_on_the_structures_mesh": -0.7, "parting_C1–H2_Å": 2.72, "bonded": "C to 2 Ir; H to 2 Ir; H to 1 Ir"}}, "at_the_top": {"bonds_to_the_slab_Å": {"C1–Ir(s)": [2.29], "H2–Ir(s)": [1.72]}, "own_bonds_Å": {"C1–H3": 1.1, "C1–H4": 1.1, "C1–H5": 1.1}, "bader_charge_e": 0.04, "bader_charges_e": {"C1": -0.17, "H2": 0.03, "H3": 0.05, "H4": 0.05, "H5": 0.07}, "work_function_eV": {"clean": 5.81, "with_it": 5.38}, "d_band_centre_of_the_bonded_atoms_when_clean_eV": -2.02, "largest_move_of_a_slab_atom_Å": 0.11, "wavenumbers_cm-1": "842i 28i 92 128 371 422 835 910 1183 1391 1398 1672 2955 3045 3071", "structure_Å": "C1 0.00 0.00 2.40; H2 1.02 0.00 1.39; H3 0.43 -0.89 2.87; H4 0.37 0.93 2.85; H5 -1.09 -0.04 2.46; Ir(s) -0.14 0.00 0.11"}}, "notes": ["In RPBE the reactant lies above the free molecule at this structure, so that method's rates here mean little.", "No barrier was sought between the gas and its adsorbed state."], "run_times": ["a search for a fragment's poses with the learned potential PET-MAD (85 atoms): 204 s on 16 vCPUs (Intel Xeon).", "a search for a step's saddles with the learned potential PET-MAD (85 atoms): 1,075 s on 16 vCPUs (Intel Xeon).", "rev-vdW-DF2 search for a saddle and its ends in our DFT code, with the learned potential PET-MAD choosing the steps (85 atoms): 767 s on 16 vCPUs (Intel Xeon).", "rev-vdW-DF2 relaxation of a slab in our DFT code (80 atoms): 58 s on 16 vCPUs (Intel Xeon).", "rev-vdW-DF2 single point on a slab in our DFT code, with a search for lower electronic states, 3 runs (80 to 85 atoms): 29 to 738 s each on 16 vCPUs (AMD EPYC).", "r²SCAN+rVV10 single point on a slab in our DFT code, with a search for lower electronic states, 2 runs (80 to 85 atoms): 193 to 369 s each on 16 vCPUs (AMD EPYC).", "optB88-vdW single point on a slab in our DFT code, with a search for lower electronic states, 2 runs (80 to 85 atoms): 49 to 91 s each on 16 vCPUs (AMD EPYC).", "RPBE single point on a slab in our DFT code, with a search for lower electronic states, 2 runs (80 to 85 atoms): 56 to 166 s each on 16 vCPUs (AMD EPYC, Intel Xeon).", "searches for saddles and their ends with a learned potential, and not DFT (85 atoms): 19 s on one shared H100.", "rev-vdW-DF2 force constants of an adsorbate by finite differences in our DFT code (85 atoms): 647 s on 16 vCPUs (AMD EPYC)."]}